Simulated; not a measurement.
{"formula": "ThNiSn", "space_group": "F-43m", "property": "Seebeck coefficient against doping and temperature", "of": {"carriers": "electrons"}, "method": {"name": "Boltzmann equation at a constant relaxation time, on r²SCAN's bands with spin–orbit coupling", "program": "The DFT code and BoltzTraP2 26.3.1", "known_error": "In our tests on six undoped semimetals at 300 K, it had the wrong sign in four, and missed the measured coefficients by 9 to 177 μV/K. In later tests with the DFT code on ScAs and WSi₂, whose bands overlap by over 1 eV, it had the right signs, and missed their small coefficients by up to 7 μV/K. In our tests on 18 doped crystals with gaps under 1 eV in r²SCAN, it missed 76 measured coefficients by 24 μV/K in the median, and nine in ten by under 100."}, "notes": ["BoltzTraP2 interpolated the bands from 191 k-points that symmetry leaves distinct, and misses further points near the edges by about 1 meV.", "In an intermetallic compound of a transition metal, HSE06 can make the gap far too wide.", "Each mass is that of one parabolic band with as many electrons and the same conductivity or Seebeck coefficient. Those are of the electrons alone, and count the undoped crystal's own among them.", "While one sign of carrier conducts, the coefficient depends on how the relaxation time changes with energy, and not on its length. The second set of values has scattering in proportion to the density of states, which in doped crystals missed measurements by more, nearly always falling short, and sometimes had the wrong sign.", "Doping only moves the Fermi level in the static crystal's bands, which is crude at 10²¹ per cm³. Phonon drag and polarons are left out, and whether the crystal can be so doped or so heated isn't calculated.", "The remaining notes are on the crystal's structure and ground state.", "The ground state's two gaps alone don't show whether spin–orbit coupling has inverted the bands.", "In an intermetallic compound, boride, carbide or silicide of a transition metal, the gap in r²SCAN can be too wide as well as too narrow.", "With spin–orbit coupling a gap in r²SCAN is usually too narrow, unless the bands are inverted, so it needn't be nearer the real one than the gap without."], "caution": "Some of these results are doubtful; see the notes after them.", "values": {"net_doping_per_cm3": [1e+18, 1e+19, 1e+20, 1e+21], "seebeck_coefficient_microvolt_per_K": {"300 K": [-128, -332, -178, -53], "600 K": [-27, -74, -223, -101], "900 K": [-28, -40, -132, -137]}, "seebeck_coefficient_with_scattering_by_density_of_states_microvolt_per_K": {"300 K": [117, -214, -118, -32], "600 K": [71, 47, -121, -65], "900 K": [25, 20, -39, -90]}, "conductivity_over_relaxation_time_1e18_per_ohm_m_s": {"300 K": [0.27, 0.77, 6.8, 50], "600 K": [2.9, 3.0, 6.4, 47], "900 K": [8.7, 8.7, 10, 45]}, "undoped_seebeck_coefficient_microvolt_per_K": {"300 K": -19, "600 K": -21, "900 K": -27}, "undoped_seebeck_coefficient_with_scattering_by_density_of_states_microvolt_per_K": {"300 K": 180, "600 K": 73, "900 K": 26}, "undoped_conductivity_over_relaxation_time_1e18_per_ohm_m_s": {"300 K": 0.26, "600 K": 2.9, "900 K": 8.7}, "undoped_carriers_of_each_sign_per_cm3": {"300 K": 1.6e+18, "600 K": 2.4e+19, "900 K": 8.8e+19}, "fermi_level_above_the_conduction_band_bottom_eV": {"300 K": [-0.08, -0.04, 0.03, 0.17], "600 K": [-0.1, -0.09, -0.02, 0.16], "900 K": [-0.1, -0.1, -0.06, 0.14]}, "conductivity_mass_in_electron_masses": {"300 K": [0.39, 0.39, 0.41, 0.57], "600 K": [0.47, 0.47, 0.49, 0.59], "900 K": [0.55, 0.55, 0.55, 0.63]}, "seebeck_mass_in_electron_masses": {"300 K": [1.6, 1.6, 1.7, 1.8], "600 K": [1.8, 1.8, 1.8, 1.8], "900 K": [1.8, 1.8, 1.8, 1.9]}, "highest_power_factor_over_relaxation_time_1e10_W_per_m_K2_s": {"300 K": 23, "600 K": 53, "900 K": 85}, "doping_at_that_power_factor_per_cm3": {"300 K": 2e+20, "600 K": 5e+20, "900 K": 1e+21}, "seebeck_coefficient_at_that_power_factor_microvolt_per_K": {"300 K": -137, "600 K": -145, "900 K": -137}, "gap_of_these_bands_eV": 0.15}, "structure": {"cell": {"a": 6.561}, "sites": [["Th", "4a", 0, 0, 0], ["Ni", "4c", 0.25, 0.25, 0.25], ["Sn", "4b", 0.5, 0.5, 0.5]], "relaxed_in": "r²SCAN", "starting_structure": "a measured one from the Crystallography Open Database"}, "ground_state": {"method": "r²SCAN", "program": "dft", "energy_above_hull_meV_per_atom": 0, "magnetic_order": "none"}, "notes_on_the_results": {"notes": ["The undoped crystal's own electrons and holes change the coefficient by 10 μV/K or more up to 10¹⁹ per cm³ at 300 K, up to 10²⁰ at 600 K and up to 10²⁰ at 900 K, and the second set's often at heavier doping and lower temperature too. Those values hang on the gap, and on giving electrons and holes the same relaxation time. HSE06 gives these bands a gap of 0.20 eV.", "The bands have a gap of 0.15 eV, against a gap of 0.45 eV without spin–orbit coupling. A narrow gap or an overlap can change much with the method, and these results with it. r²SCAN puts empty f bands too low and filled ones too high, so these results would be unreliable if the narrow f bands of Th lay near a band edge, which this calculation doesn't tell.", "Within 0.3 eV of their bottom, the conduction bands have minima at a point near k = (0.67, 0, 0) (6 valleys). Here k is in the reciprocal axes of the conventional cell. Valleys with a barrier of under 15 meV between them count as one.", "The undoped values hang on the gap, and the coefficient above all on the assumption that electrons and holes have the same relaxation time. At 300, 600 and 900 K the two sets disagree even in its sign, so the bands alone don't settle it.", "The highest power factor is sought among the dopings of 10¹⁷ to 10²¹ per cm³ that give the coefficient the carriers' own sign, and leave the Fermi level within 0.5 eV of the gap. At 900 K it is still rising at one of those limits.", "The remaining notes are on the crystal's structure and ground state.", "Learned potentials relaxed some other structures of this formula and put them higher, and DFT didn't calculate them, so one may still be lower."]}, "run_times": {"this_property": ["r²SCAN+SOC single point with band energies, 4 runs (3 atoms, 7×7×7 k-mesh): from 8 s (bands at 29 k-points) to 15 s (bands at 88 k-points) on 4 vCPUs (AMD EPYC), summing to 47 s.", "BoltzTraP2, band interpolation and Boltzmann transport (3 atoms, 12 bands, 191 irreducible k-points): 28 s on 4 vCPUs (AMD EPYC).", "BoltzTraP2, band interpolation and search for valleys (3 atoms, 12 bands, 191 irreducible k-points): 21 s on 4 vCPUs (AMD EPYC).", "Together these used 6.4 vCPU-minutes."]}}